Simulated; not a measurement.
{"material": "amorphous Si₅₂B₂₈Ge₁₂Sr₈ oxide", "family": "silicate glasses and oxynitrides", "design": {"base": "Si", "second": "B", "second_percent": 28, "third": "Sr", "third_percent": 8, "fourth": "Ge", "fourth_percent": 12, "nitrogen": 0}, "nominal_atomic_percent": {"B": 10.07, "Ge": 4.32, "O": 64.03, "Si": 18.71, "Sr": 2.88}, "method": "One cell of this glass, which learned potentials quenched from the melt and DFT then relaxed. One cell's values scatter about the glass's. Springs kept the hot anions from pairing. So fast a quench leaves more disorder than a real glass has, and the composition may really crystallise or unmix. VASP then calculated the cells in r²SCAN+rVV10 at one k-point, without spin. A cell counts as relaxed if no force is over 0.15 eV/Å. A learned potential proposes how the ions follow a strain or a field, and directions in which it slides are pinned. That can leave one cell's modulus a fifth too high. The moduli are Voigt's averages, an upper bound. Neighbours are counted within 1.32 times the cation's usual distance to its three nearest anions, and their means are over the cations. The mean bond length averages each kind of bond's median. The formation energy is from the elements' crystals and molecules, whose runs had their own cutoff and k-meshes, with no correction. The electrons' responses are plain r²SCAN's. The spectrum is of independent electrons on a finer mesh, with the empty bands raised by HSE06's shift. Tauc's line is fitted where α is 30,000 to 200,000 per cm, and no gap is given where it ends well below the cells' lowest transitions. The index is at 633 nm, from ε∞ in a finite field, with that spectrum's dispersion.", "check_against_measurements": {"summary": "Against measurements on dense films and bulk glasses of oxides and oxynitrides, this method's mean error, and its root-mean-square error in a change, were: density 1% low and 5% (45 cases); Young's modulus 18% low and 21% (29 cases); index 1% high and 3% (34 cases); dielectric constant κ 3% low and 37% (76 cases); Tauc gap 13% low and 23% (31 cases, and 1 with no value). Over amorphous materials of all sorts, they were 1% high and 2% for 50 bond lengths, and 1% high and 13% for 53 coordination numbers. No formation energy or thermal conductivity was compared.", "properties": {"density": {"bar": "met", "least_change_taken_as_resolved": "12%"}, "Young's modulus": {"bar": "missed, with an error in a change of 21% (23% among films), against a bar of 11% and 64% for predicting no change", "least_change_taken_as_resolved": "26%"}, "refractive index": {"bar": "missed, with an error in a change of 4.1% among films, against a bar of 3.5% and 19% for predicting no change", "least_change_taken_as_resolved": "7%"}, "dielectric constant κ": {"bar": "missed, with an error in a change of 37% (45% among films), against a bar of 15% and 90% for predicting no change", "least_change_taken_as_resolved": "45%"}, "Tauc gap": {"bar": "missed, with an error in a change of 23%, against a bar of 9% and 39% for predicting no change", "least_change_taken_as_resolved": "26%"}, "mean bond length": {"bar": "missed, with an error in a change of 2.7% among films, against a bar of 2% and 22% for predicting no change", "least_change_taken_as_resolved": "4%"}, "mean coordination number": {"bar": "missed, with an error in a change of 13% (15% among films), against a bar of 10% and 69% for predicting no change", "least_change_taken_as_resolved": "17%"}}}, "atoms_in_the_cell": {"B": 10, "Ge": 4, "O": 64, "Si": 19, "Sr": 3}, "density_g_per_cm3": 2.514, "youngs_modulus_gpa": 51.864, "mean_coordination": 4.0, "mean_bond_length_angstrom": 1.726, "formation_energy_ev_per_atom": -2.73, "static_dielectric_constant": 4.578, "refractive_index": 1.502, "tauc_gap_ev": 7.017, "bulk_modulus_gpa": 31.367, "shear_modulus_gpa": 21.179, "electronic_dielectric_constant": 2.229, "hse06_gap_between_levels_at_gamma_ev": 5.301, "failures": [], "structure_from_the_learned_potential": {"cubic_cell_side_angstrom": 11.421, "positions_angstrom": {"B": [[5.223, 0.63, 2.019], [1.932, 10.371, 0.612], [4.149, 1.847, 0.214], [10.082, 6.286, 0.707], [3.412, 3.077, 4.774], [11.347, 9.141, 9.054], [6.342, 10.463, 10.826], [7.166, 6.791, 8.826], [8.096, 2.473, 6.764], [11.13, 10.246, 11.387]], "Ge": [[2.407, 9.631, 5.796], [4.995, 7.9, 10.494], [0.448, 6.473, 9.997], [9.134, 7.73, 4.567]], "O": [[0.454, 8.703, 3.134], [1.687, 6.957, 11.131], [7.847, 3.194, 7.875], [9.996, 1.107, 10.01], [7.522, 10.814, 11.294], [7.412, 7.85, 7.955], [11.233, 7.74, 9.007], [7.612, 0.191, 4.334], [6.52, 1.001, 2.254], [2.809, 8.155, 6.643], [7.521, 10.108, 6.715], [5.849, 11.193, 9.661], [2.035, 10.34, 1.945], [10.649, 1.354, 3.056], [3.074, 3.363, 3.483], [6.039, 2.522, 4.201], [10.517, 5.802, 10.94], [2.623, 7.704, 2.067], [9.118, 5.651, 1.433], [10.578, 9.813, 7.945], [5.36, 8.646, 6.462], [3.627, 2.865, 0.928], [9.735, 10.792, 5.647], [1.318, 9.613, 8.962], [10.084, 2.504, 0.852], [10.514, 10.017, 1.199], [4.256, 6.824, 0.215], [0.87, 11.021, 11.39], [7.539, 7.903, 5.23], [2.76, 9.618, 11.274], [1.136, 2.919, 1.774], [10.253, 8.194, 5.814], [0.752, 10.058, 5.882], [4.731, 6.116, 7.137], [7.877, 4.208, 3.226], [6.321, 4.887, 5.266], [0.073, 3.169, 10.081], [8.212, 1.096, 6.895], [10.646, 9.685, 10.275], [4.24, 1.916, 10.269], [5.549, 0.435, 5.551], [8.216, 3.038, 5.536], [6.248, 6.901, 9.817], [7.926, 5.673, 8.754], [5.683, 9.317, 11.241], [10.645, 7.441, 1.198], [4.6, 0.688, 0.803], [3.208, 10.959, 6.535], [8.836, 3.547, 10.217], [4.677, 0.281, 3.219], [3.224, 11.165, 9.288], [0.921, 2.843, 7.652], [9.478, 6.128, 4.068], [10.177, 4.425, 8.135], [9.265, 8.783, 3.142], [2.6, 5.152, 1.52], [3.832, 4.075, 5.609], [10.549, 4.052, 2.948], [3.316, 1.832, 5.326], [4.597, 1.312, 7.767], [1.106, 5.273, 8.934], [4.314, 6.679, 4.884], [3.848, 8.483, 9.264], [2.864, 9.297, 4.165]], "Si": [[2.589, 3.581, 1.954], [2.038, 8.977, 2.834], [4.243, 7.48, 6.331], [2.778, 6.624, 0.869], [8.209, 11.293, 5.804], [6.065, 0.874, 4.013], [6.963, 8.586, 6.585], [4.561, 0.683, 9.253], [2.773, 9.636, 9.641], [8.699, 4.261, 8.768], [10.69, 9.667, 6.323], [4.166, 0.819, 6.263], [11.012, 2.636, 2.243], [0.265, 3.912, 8.589], [4.821, 5.315, 5.671], [9.257, 4.995, 2.916], [7.107, 3.671, 4.537], [10.574, 8.704, 2.181], [10.081, 2.575, 10.656]], "Sr": [[8.802, 0.353, 1.916], [8.541, 10.953, 9.112], [0.845, 0.863, 8.865]]}}, "structure_relaxed_by_dft": {"cubic_cell_side_angstrom": 11.36, "positions_angstrom": {"B": [[5.129, 0.564, 2.001], [1.93, 10.338, 0.611], [4.117, 1.847, 0.232], [10.053, 6.271, 0.693], [3.372, 3.066, 4.78], [11.274, 9.084, 8.991], [6.308, 10.409, 10.793], [7.145, 6.777, 8.809], [8.086, 2.475, 6.69], [11.067, 10.22, 11.317]], "Ge": [[2.398, 9.589, 5.798], [4.977, 7.851, 10.468], [0.464, 6.436, 9.912], [9.084, 7.667, 4.552]], "O": [[0.436, 8.691, 3.149], [1.691, 6.946, 11.047], [7.823, 3.211, 7.787], [9.942, 1.075, 9.947], [7.498, 10.752, 11.254], [7.34, 7.869, 7.963], [11.157, 7.683, 8.911], [7.558, 0.184, 4.278], [6.422, 0.983, 2.206], [2.758, 8.097, 6.64], [7.467, 10.084, 6.685], [5.828, 11.141, 9.622], [2.025, 10.317, 1.947], [10.578, 1.305, 3.044], [3.048, 3.385, 3.497], [5.969, 2.502, 4.152], [10.48, 5.77, 10.865], [2.585, 7.679, 2.068], [9.089, 5.641, 1.425], [10.502, 9.779, 7.891], [5.302, 8.63, 6.426], [3.654, 2.872, 0.971], [9.67, 10.685, 5.541], [1.32, 9.542, 8.891], [10.039, 2.484, 0.841], [10.453, 9.994, 1.193], [4.239, 6.778, 0.251], [0.873, 10.99, 11.306], [7.497, 7.857, 5.236], [2.741, 9.555, 11.218], [1.146, 2.854, 1.763], [10.245, 8.122, 5.773], [0.758, 10.076, 5.88], [4.73, 6.094, 7.127], [7.813, 4.163, 3.149], [6.284, 4.863, 5.219], [0.097, 3.135, 10.004], [8.234, 1.1, 6.835], [10.593, 9.62, 10.217], [4.242, 1.937, 10.232], [5.534, 0.441, 5.536], [8.178, 3.011, 5.446], [6.252, 6.853, 9.83], [7.92, 5.675, 8.679], [5.626, 9.283, 11.22], [10.621, 7.429, 1.173], [4.47, 0.636, 0.804], [3.215, 10.897, 6.559], [8.805, 3.532, 10.145], [4.63, 0.186, 3.22], [3.208, 11.12, 9.259], [0.956, 2.795, 7.576], [9.399, 6.05, 4.078], [10.162, 4.401, 8.071], [9.189, 8.711, 3.117], [2.533, 5.131, 1.521], [3.807, 4.042, 5.638], [10.502, 4.011, 2.932], [3.284, 1.806, 5.304], [4.598, 1.341, 7.74], [1.155, 5.235, 8.868], [4.259, 6.636, 4.872], [3.856, 8.434, 9.207], [2.862, 9.253, 4.17]], "Si": [[2.572, 3.565, 1.963], [2.021, 8.957, 2.841], [4.202, 7.443, 6.319], [2.747, 6.597, 0.876], [8.17, 11.236, 5.745], [6.01, 0.85, 3.973], [6.905, 8.563, 6.569], [4.543, 0.7, 9.217], [2.768, 9.578, 9.586], [8.679, 4.259, 8.699], [10.638, 9.612, 6.272], [4.153, 0.824, 6.251], [10.961, 2.589, 2.239], [0.312, 3.875, 8.513], [4.794, 5.285, 5.664], [9.207, 4.95, 2.889], [7.049, 3.646, 4.47], [10.512, 8.679, 2.17], [10.043, 2.55, 10.585]], "Sr": [[8.724, 0.363, 1.886], [8.468, 10.879, 9.057], [0.807, 0.789, 8.726]]}}, "run_times": ["melt and quench on the learned potential PET-MAD-S 1.6 (with VASP's single points, to correct its pressure), 6 runs (98 to 100 atoms): 5,248 to 8,824 s each on 4 vCPUs (AMD EPYC, Intel Xeon).", "r²SCAN+rVV10 relaxation in VASP, 6 runs (98 to 100 atoms): 411 to 1,525 s each on 16 vCPUs (AMD EPYC, Intel Xeon).", "r²SCAN response to a field in VASP, 4 runs (100 atoms): 1,195 to 1,923 s each on 16 vCPUs (AMD EPYC).", "r²SCAN response to a field in VASP (again, by damped steps, as the Born charges had missed their sum rule), 2 runs (100 atoms): 1,180 to 2,318 s each on 16 vCPUs (AMD EPYC, Intel Xeon).", "r²SCAN+rVV10 force constants in VASP, 4 runs (100 atoms): 841 to 1,631 s each on 16 vCPUs (AMD EPYC).", "r²SCAN+rVV10 elastic constants in VASP, 6 runs (98 to 100 atoms): 1,413 to 2,130 s each on 16 vCPUs (AMD EPYC).", "HSE06 levels in VASP, 4 runs (100 atoms): 159 to 213 s each on 16 vCPUs (AMD EPYC, Intel Xeon).", "r²SCAN optical spectrum in VASP, 4 runs (100 atoms): 497 to 882 s each on 16 vCPUs (AMD EPYC)."]}